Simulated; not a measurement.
{"formula": "PdSn4P2", "space_group": "P2/m", "property": "relaxed structure and formation energy", "method": {"name": "r²SCAN+rVV10", "program": "dft"}, "notes": ["A learned potential took the relaxation's first steps, and DFT finished it. No distortion of lower symmetry was looked for, except any that an order of spins or orbitals brings, so the crystal may be unstable against one.", "The values with spin–orbit coupling rest on a further run, with no atom moved. All the others leave it out.", "The hull is built from a list of measured and predicted phases of these elements, in the same method. Most of those were relaxed by a learned potential and then loosely by DFT, which in a few left the potential's cell as it was.", "In our tests the cohesive energies of 22 transition metals missed by 0.4 eV per atom on average, and a compound carries its elements' errors in proportion.", "The states at the Fermi level are averaged over about 0.1 eV.", "A label such as Sn1 counts that element's sites, in the structure's order.", "Our list of phases has no other structure of this formula, so none was compared."], "values": {"formation_energy_eV_per_atom": -0.18, "energy_above_hull_meV_per_atom": 31, "cohesive_energy_eV_per_atom": 3.81, "band_gap_eV": 0.0, "states_at_fermi_level_per_eV_per_atom": 0.25, "unenhanced_sommerfeld_coefficient_mJ_per_K2_per_mol_of_atoms": 0.59, "density_g_per_cm3": 6.12, "volume_Å3_per_atom": 24.95, "magnetic_order": "none", "formation_energy_with_spin_orbit_eV_per_atom": -0.176, "band_gap_with_spin_orbit_eV": 0.0, "states_at_fermi_level_with_spin_orbit_per_eV_per_atom": 0.25, "dimensions_of_bonding": 3, "is_polar": false, "nearest_neighbours_Å": {"Sn–P": 2.57, "Pd–Sn": 2.63}, "neighbours": {"Pd": "6 Sn (2 at 2.63 and 4 at 2.68 Å) [octahedron, angles 85 to 95°]", "Sn1": "2 P at 2.57 Å, 1 Pd at 2.63 Å and 1 Sn at 2.88 Å", "Sn2": "2 P at 2.62 and 2.65 Å and 2 Pd at 2.68 Å", "P": "4 Sn (2 at 2.57, 1 at 2.62 and 1 at 2.65 Å)"}, "shortest_distances_of_other_pairs_Å": {"Pd–Pd": 3.95}, "lowest_mixture_of_other_formulas": [{"formula": "Sn", "share_of_atoms": 0.571}, {"formula": "PdP2", "space_group": "C2/c", "share_of_atoms": 0.429, "formation_energy_eV_per_atom": -0.493, "structure_is_from": "the Materials Project"}], "energy_above_that_mixture_meV_per_atom": 31}, "structure": {"cell": {"a": 6.764, "b": 3.946, "c": 7.265, "beta": 115.74}, "sites": [["Pd", "1a", 0, 0, 0], ["Sn", "2m", 0.2798, 0, 0.8381], ["Sn", "2n", 0.2332, 0.5, 0.2498], ["P", "2n", 0.3391, 0.5, 0.6416]], "relaxed_in": "r²SCAN+rVV10", "before_relaxation": {"source": "a calculated one from the Alexandria database", "space_group": "P2/m", "cell": {"a": 6.877, "b": 3.944, "c": 7.398, "beta": 115.01}, "sites": [["Pd", "1a", 0, 0, 0], ["Sn", "2m", 0.2831, 0, 0.8408], ["Sn", "2n", 0.2332, 0.5, 0.2539], ["P", "2n", 0.345, 0.5, 0.6447]]}}, "notes_on_the_results": {"notes": ["The formation energy is relative to fcc Pd (ferromagnetic in r²SCAN+rVV10, unlike the real metal; the moments lower that metal by about 10 meV per Pd atom), grey Sn and black P (measured enthalpies usually start from red P or else from white P, which lies higher).", "The relaxed crystal is itself among the listed phases, one from Alexandria.", "No lower state came from starting with parallel or opposed spins.", "Its electrons could fill whole bands, but these overlap the next by at least 1.91 eV."], "on_the_method": {"known_error": "On compounds with a large volume per atom in our tests, it missed measured formation enthalpies by 0.06 eV per atom and volumes by 1.7% on average. Its competing phases and elements may have used any of our builds. Put on one zero, their energies agreed within 0.13 meV per atom in nine of ten, but about one magnetic run in fifty ended in another state."}}, "run_times": {"relaxation_and_ground_state": ["The learned potential PET-MAD, first guess at the structure, which DFT may not use (7 atoms): 15 s on 4 vCPUs (AMD EPYC).", "r²SCAN+rVV10 single point, 5 runs (7 atoms): from 9 s (210 k-points, light settings) to 13 s (180 k-points, light settings) on 4 vCPUs (AMD EPYC), summing to 55 s.", "r²SCAN+rVV10 single point, 7 runs: from 6 s (7 atoms, 180 k-points, spin-polarised, light settings) to 11 s (7 atoms, 560 k-points) on 16 vCPUs (AMD EPYC), summing to 62 s.", "r²SCAN+rVV10 relaxation, 2 runs (7 atoms): 17 s (240 k-points, 7 steps) and 20 s (560 k-points, 6 steps) on 16 vCPUs (AMD EPYC).", "r²SCAN+rVV10 single point with band energies (7 atoms, 240 k-points, bands at 381 k-points): 11 s on 16 vCPUs (AMD EPYC).", "r²SCAN+rVV10 single point with density of states (7 atoms, 128 k-points, 1,024-point k-mesh for the density of states): 9 s on 16 vCPUs (AMD EPYC).", "r²SCAN+rVV10+SOC single point with density of states (7 atoms, 128 k-points, 1,024-point k-mesh for the density of states): 22 s on 16 vCPUs (AMD EPYC).", "Together these used 42 vCPU-minutes."]}}